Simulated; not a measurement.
{"material": "RuO₂ on Ga₂AsP(110)", "family": "semiconductors under one contact", "design": {"semiconductor": "Ga2AsP", "face": "(110)", "contact": "RuO2"}, "name": "RuO₂ on Ga₂AsP(110)", "semiconductor": "Ga2AsP", "semiconductor_face": "(110)", "contact": "RuO2", "contact_structure": "rutile type", "contact_space_group": "P4_2/mnm", "spin": "none, so any magnetic order is left out", "terminating_element": null, "segregated_element": null, "method": "Periodic cells of alternating semiconductor and contact, each with two interfaces and its own orientation of the contact, which takes the strain. The learned potential PET-MAD chose each cell's endings and arrangement. Our DFT code then relaxed all but the semiconductor's middle in r²SCAN (PAW, 480 eV). A barrier joins r²SCAN's Fermi level to the bulk's HSE06 band edges through the electrostatic potential in that middle, with spin–orbit coupling in the valence edge. It and the interface energy are means of the cell's two interfaces. The interface energy is against the bulk semiconductor and the strained contact, whose strain energy is the learned potential's, at the chemical potentials given, which are in the middle of any range that is left free, and against the pure element for any added atoms. That with no reservoir has each cell at the potentials that favour it least, of those that the two crystals allow with the difference between the two mixed elements held as given. A relaxation has settled once its forces are under 0.12 eV/Å and the next step promises under 0.03 eV, or once they are under 0.35 eV/Å and two steps have gained under 0.03 eV.", "check_against_measurements": {"summary": "The calculated electron barriers were compared with 84 published values, for cleanly laid metals and a few silicides on 16 semiconductors, and their difference between two semiconductors under one contact was 0.42 eV off (root mean square), or 0.38 eV without two partly finished cases. Diamond, SiC, GaN and ZnO were then set aside, as their barriers had been 0.6 to 1.2 eV off in separate checks of changing the contact, and on the other eleven it was 0.30 eV off, against 0.58 eV for predicting none, with barriers that were 0.16 eV too low on average, and nearly 0.4 eV on ZnS, ZnTe and CdTe. The difference between two contacts on one III–V crystal was worse than predicting none, and so was that between two nitrides or other such compounds on Si or Ge. On Ge, counting a later comparison, six of the seven contacts that were calculated under 0.35 eV measure 0.49 to 0.60. The ordered alloys, InAs, GaSb, AlSb, AlP, BP, BAs, BeTe, CdSe, the polar faces of CdS, compound contacts on any of these but Si and Ge, hole barriers, interface energies and the effect of changing the face are unchecked.", "properties": {"electron barrier": {"bar": "missed, with an error in a change of 0.42 eV, against a bar of 0.40 and 1.50 for predicting no change, once two partly finished cases are counted", "least_change_taken_as_resolved": "0.45 eV"}}, "failed": {"a barrier's change between two contacts on one III–V crystal": "an error in a change of 0.22 eV, against a bar of 0.40 and 0.17 for predicting no change", "a barrier's change between two nitrides or other such compounds on Si or Ge": "an error in a change of 0.36 eV, against a bar of 0.40 and 0.26 for predicting no change"}}, "notes": ["arsenic's chemical potential is against its layers as r²SCAN relaxed them, which lie much further apart than in grey arsenic", "every interface is clean and at 0 K; the search lets the outer 3 to 4 Å of each crystal mix, which for a reactive metal can take up most or all of the contact, as that may be only 11 Å thick", "the search is short and can miss the lowest arrangement, and the barriers have no image lowering or band bending", "the k-mesh is shifted to leave out the zone's centre, so states at a band's very edge aren't sampled; a negative barrier means that the Fermi level lies in the band, and its size is rough", "VASP supplied the band edges' small steps from the k-mesh to the true extrema, and the spin–orbit shift", "the two mixed elements' chemical potentials differ as the energies of formation of GaAs and GaP do, or as nearly as the contact allows", "Ga₂AsP is an ordered crystal, which stands for the alloy with equal parts"], "caution": "Some of these results are doubtful; see the notes after them.", "electron_barrier_eV": 0.59, "hole_barrier_eV": 1.22, "hse06_band_gap_eV": 1.81, "interface_energy_J_per_m2": -2.43, "interface_energy_with_no_reservoir_J_per_m2": -0.64, "values_are": "means over the cells", "cells_without_a_result": 0, "barrier_standard_error_eV": 0.26, "barrier_standard_error_is": "from the difference between a cell's two interfaces", "chemical_potentials_against_the_elements_eV": {"Ga": -0.44, "As": -0.44, "P": -0.59, "Ru": -1.77, "O": -0.89}, "cells": [{"contact_face": "(100)", "contact_strains_percent": [3.3, 1.4], "area_angstrom2": 43.7, "formula": "As14Ga30O40P14Ru15", "electron_barrier_eV": 0.59, "hole_barrier_eV": 1.22, "interface_energy_J_per_m2": -2.43, "rough_electron_barriers_at_the_semiconductors_upper_and_lower_faces_from_the_field_in_its_middle_eV": [0.85, 0.34], "k_mesh": [6, 4, 1], "largest_force_eV_per_angstrom": 0.075, "relaxation_settled": true, "thickest_mixed_layer_angstrom": 3.9, "contact_atoms": 55, "contact_atoms_over_3.6_angstrom_from_the_semiconductors": 23, "structure_from_the_learned_potential": {"lattice_angstrom": [[0.0, 5.561, 0.0], [-7.861, 0.0, 0.0], [-0.057, 1.102, 40.863]], "species": ["O", "O", "O", "O", "O", "O", "Ru", "Ru", "Ru", "O", "O", "O", "Ga", "O", "O", "O", "Ga", "Ga", "As", "As", "O", "Ga", "O", "P", "Ga", "P", "Ga", "Ga", "Ga", "As", "As", "Ga", "P", "Ga", "P", "As", "Ga", "As", "Ga", "Ga", "P", "Ga", "P", "As", "Ga", "As", "Ga", "Ga", "P", "Ga", "P", "As", "Ga", "As", "Ga", "Ga", "P", "Ga", "P", "As", "As", "Ga", "Ga", "Ga", "P", "P", "Ga", "Ga", "As", "Ga", "As", "O", "O", "P", "Ga", "Ga", "P", "O", "O", "O", "O", "O", "O", "Ru", "Ru", "Ru", "O", "O", "O", "O", "O", "O", "Ru", "Ru", "Ru", "O", "O", "O", "O", "O", "O", "Ru", "Ru", "Ru", "O", "O", "O", "O", "O", "O", "Ru", "Ru", "Ru"], "cartesian_positions_angstrom": [[-5.736, 3.116, -17.1], [-3.118, 5.026, -17.071], [-0.49, 1.281, -17.067], [-3.13, 2.247, -16.576], [-5.742, 0.37, -16.524], [-0.415, 3.957, -16.368], [-4.924, 2.024, -15.763], [-2.422, 3.895, -15.746], [-7.542, 0.244, -15.704], [-4.21, 3.689, -14.965], [-6.676, 1.798, -14.761], [-1.487, 5.438, -14.693], [-7.756, 3.23, -14.653], [-1.622, 2.726, -14.205], [-6.789, 4.712, -14.109], [-4.164, 0.985, -14.088], [-4.974, 4.9, -13.785], [-2.367, 1.125, -13.674], [-3.893, 3.863, -11.902], [-0.511, 3.427, -11.779], [-2.252, 1.028, -11.692], [-6.014, 2.8, -11.524], [-7.122, 4.422, -10.859], [-1.424, 1.644, -10.462], [-4.36, 5.234, -10.032], [-5.754, 1.451, -9.62], [-7.657, 5.696, -9.615], [-2.013, 2.664, -8.107], [-5.857, 2.801, -7.699], [-3.885, 4.202, -7.892], [-0.053, 4.135, -7.796], [-3.891, 0.061, -5.889], [-5.898, 1.352, -5.85], [-0.048, 0.048, -5.868], [-1.969, 1.429, -5.985], [-3.93, 4.171, -3.931], [-5.896, 2.732, -3.931], [0.0, 4.171, -3.931], [-1.965, 2.732, -3.931], [-3.93, 0.049, -1.965], [-5.896, 1.39, -1.965], [0.0, 0.049, -1.965], [-1.965, 1.39, -1.965], [-3.93, 4.171, 0.0], [-5.896, 2.732, 0.0], [0.0, 4.171, 0.0], [-1.965, 2.732, 0.0], [-3.93, 0.049, 1.965], [-5.896, 1.39, 1.965], [0.0, 0.049, 1.965], [-1.965, 1.39, 1.965], [-3.93, 4.171, 3.931], [-5.896, 2.732, 3.931], [0.0, 4.171, 3.931], [-1.965, 2.732, 3.931], [-3.939, 0.039, 5.897], [-5.904, 1.384, 5.893], [0.0, 0.035, 5.912], [-1.965, 1.378, 5.879], [-3.94, 4.14, 7.85], [-7.859, 4.195, 7.921], [-1.942, 2.743, 7.814], [-5.926, 2.728, 7.85], [-3.967, 5.651, 9.752], [-1.975, 1.337, 9.727], [-5.905, 1.399, 9.826], [-7.852, 5.596, 9.962], [-2.029, 2.764, 11.54], [-3.87, 4.293, 11.723], [-5.779, 2.835, 11.705], [-0.024, 3.979, 11.844], [-2.502, 1.87, 13.109], [-7.13, 0.744, 13.28], [-5.816, 1.475, 13.667], [-4.302, 5.296, 13.889], [-7.407, 4.616, 14.151], [-2.337, 2.023, 14.624], [-5.655, 4.304, 14.785], [-0.895, 2.256, 15.011], [-3.017, 0.66, 15.072], [-3.164, 3.222, 15.212], [-5.957, 1.723, 15.249], [-0.528, 5.131, 15.572], [-5.001, 3.134, 16.377], [-7.644, 1.224, 16.459], [-2.288, 4.882, 16.5], [-6.782, 2.899, 17.217], [-4.131, 4.685, 17.236], [-1.513, 0.918, 17.352], [-4.185, 1.944, 17.676], [-6.756, 5.663, 17.709], [-1.526, 3.726, 17.75], [-7.585, 4.022, 18.583], [-4.978, 0.323, 18.558], [-2.373, 2.15, 18.602], [-0.555, 2.396, 19.44], [-5.79, 4.262, 19.425], [-3.199, 0.544, 19.44], [-0.561, 5.175, 19.913], [-5.796, 1.471, 19.902], [-3.18, 3.328, 19.914], [-2.365, 4.955, 20.768], [-7.602, 1.233, 20.756], [-4.979, 3.095, 20.756], [-6.782, 2.857, 21.582], [-4.164, 4.723, 21.615], [-1.546, 1.016, 21.608], [-1.53, 3.809, 22.106], [-6.8, 5.642, 22.104], [-4.178, 1.946, 22.105], [-7.577, 3.985, 22.906], [-4.993, 0.32, 22.95], [-2.362, 2.183, 22.939]]}, "structure_relaxed_in_r2scan": {"lattice_angstrom": [[0.0, 5.561, 0.0], [-7.861, 0.0, 0.0], [-0.068, 1.085, 40.834]], "species": ["O", "O", "O", "O", "O", "O", "Ru", "Ru", "Ru", "O", "O", "O", "Ga", "O", "O", "O", "Ga", "Ga", "As", "As", "O", "Ga", "O", "P", "Ga", "P", "Ga", "Ga", "Ga", "As", "As", "Ga", "P", "Ga", "P", "As", "Ga", "As", "Ga", "Ga", "P", "Ga", "P", "As", "Ga", "As", "Ga", "Ga", "P", "Ga", "P", "As", "Ga", "As", "Ga", "Ga", "P", "Ga", "P", "As", "As", "Ga", "Ga", "Ga", "P", "P", "Ga", "Ga", "As", "Ga", "As", "O", "O", "P", "Ga", "Ga", "P", "O", "O", "O", "O", "O", "O", "Ru", "Ru", "Ru", "O", "O", "O", "O", "O", "O", "Ru", "Ru", "Ru", "O", "O", "O", "O", "O", "O", "Ru", "Ru", "Ru", "O", "O", "O", "O", "O", "O", "Ru", "Ru", "Ru"], "cartesian_positions_angstrom": [[-5.715, 3.129, -17.094], [-3.1, 5.023, -17.067], [-0.471, 1.288, -17.064], [-3.114, 2.252, -16.572], [-5.721, 0.379, -16.524], [-0.408, 3.97, -16.381], [-4.916, 2.038, -15.766], [-2.397, 3.899, -15.744], [-7.527, 0.243, -15.714], [-4.183, 3.698, -14.97], [-6.67, 1.806, -14.784], [-1.479, 5.472, -14.706], [-7.726, 3.241, -14.655], [-1.587, 2.751, -14.176], [-6.756, 4.722, -14.122], [-4.15, 1.008, -14.091], [-4.945, 4.92, -13.809], [-2.357, 1.15, -13.7], [-3.901, 3.864, -11.908], [-0.497, 3.442, -11.79], [-2.28, 1.058, -11.669], [-5.995, 2.782, -11.517], [-7.11, 4.352, -10.79], [-1.411, 1.662, -10.478], [-4.383, 5.222, -10.045], [-5.772, 1.441, -9.612], [-7.683, 5.682, -9.614], [-2.024, 2.652, -8.134], [-5.864, 2.796, -7.705], [-3.89, 4.204, -7.892], [-0.064, 4.125, -7.791], [-3.899, 0.061, -5.891], [-5.907, 1.353, -5.853], [-0.066, 0.05, -5.868], [-1.982, 1.433, -5.986], [-3.93, 4.171, -3.931], [-5.896, 2.732, -3.931], [0.0, 4.171, -3.931], [-1.965, 2.732, -3.931], [-3.93, 0.049, -1.965], [-5.896, 1.39, -1.965], [0.0, 0.049, -1.965], [-1.965, 1.39, -1.965], [-3.93, 4.171, 0.0], [-5.896, 2.732, 0.0], [0.0, 4.171, 0.0], [-1.965, 2.732, 0.0], [-3.93, 0.049, 1.965], [-5.896, 1.39, 1.965], [0.0, 0.049, 1.965], [-1.965, 1.39, 1.965], [-3.93, 4.171, 3.931], [-5.896, 2.732, 3.931], [0.0, 4.171, 3.931], [-1.965, 2.732, 3.931], [-3.933, 0.043, 5.906], [-5.899, 1.388, 5.891], [0.005, 0.04, 5.918], [-1.959, 1.384, 5.879], [-3.933, 4.142, 7.855], [-7.851, 4.206, 7.926], [-1.932, 2.746, 7.821], [-5.922, 2.731, 7.855], [-3.95, 5.662, 9.754], [-1.96, 1.349, 9.73], [-5.89, 1.405, 9.827], [-7.84, 5.602, 9.985], [-2.031, 2.777, 11.551], [-3.865, 4.31, 11.727], [-5.763, 2.828, 11.72], [-0.011, 3.972, 11.843], [-2.517, 1.891, 13.113], [-7.163, 0.766, 13.275], [-5.828, 1.459, 13.663], [-4.324, 5.309, 13.897], [-7.425, 4.63, 14.148], [-2.355, 2.037, 14.628], [-5.669, 4.301, 14.775], [-0.916, 2.26, 15.026], [-3.044, 0.676, 15.072], [-3.172, 3.242, 15.213], [-5.969, 1.726, 15.237], [-0.542, 5.145, 15.58], [-5.011, 3.14, 16.386], [-7.639, 1.233, 16.462], [-2.291, 4.888, 16.503], [-6.787, 2.892, 17.228], [-4.128, 4.692, 17.241], [-1.51, 0.924, 17.36], [-4.18, 1.944, 17.66], [-6.746, 5.656, 17.684], [-1.527, 3.727, 17.734], [-7.598, 4.019, 18.576], [-4.988, 0.323, 18.548], [-2.378, 2.15, 18.581], [-0.556, 2.398, 19.436], [-5.797, 4.259, 19.421], [-3.205, 0.543, 19.438], [-0.563, 5.18, 19.892], [-5.798, 1.474, 19.874], [-3.183, 3.33, 19.88], [-2.364, 4.951, 20.749], [-7.601, 1.232, 20.749], [-4.973, 3.091, 20.739], [-6.774, 2.848, 21.579], [-4.158, 4.716, 21.603], [-1.537, 1.012, 21.606], [-1.525, 3.802, 22.074], [-6.786, 5.64, 22.081], [-4.163, 1.938, 22.071], [-7.569, 3.976, 22.883], [-4.973, 0.312, 22.924], [-2.348, 2.174, 22.933]]}}], "notes_on_the_results": {"notes": ["in its cell the two crystals have mixed, so the interface isn't abrupt: the barrier there is that of the mixed layer found, and not of the contact's own crystal and face, and the interface energy includes the heat of that reaction, as far as this thin cell and short search let it go", "the search could add or remove atoms at the chemical potentials given, as if from a reservoir, and the interface energy includes what that gained; had the two crystals been their only source, with pure elements left over or the alloy's proportions shifted, the same cells would give −0.64 J/m², or less if those elements reacted in turn"]}, "run_times": ["structure search with the learned potential PET-MAD (113 atoms): 753 s on 16 vCPUs (AMD EPYC).", "r²SCAN relaxation in our DFT code (113 atoms): 183 s on 16 vCPUs (AMD EPYC).", "r²SCAN single point in our DFT code (113 atoms): 645 s on 16 vCPUs (Intel Xeon)."]}